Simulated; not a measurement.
{"formula": "BaF2", "space_group": "Fm-3m", "property": "the electronic and static permittivities, Born charges and optical vibrations at Γ", "method": {"name": "the dielectric response, starting from the crystal as relaxed in HSE06+D3", "program": "our DFT code", "run_in": "HSE06+D3", "as_run": ["Our DFT code calculated the response to a field and the vibrations at Γ by perturbation theory in HSE06+D3, for the relaxed crystal."], "by_quantity": ["birefringence: HSE06+D3, of the electrons alone, at long wavelengths; in size", "refractive index: HSE06+D3, of the electrons alone, at long wavelengths"], "in_general": "Perturbation theory gives the electronic permittivity and, except in most magnets, the Born charges. Where it can't take the ground state's functional, another stands in. Harmonic vibrations give the ions' part. Against measurements, r²SCAN's electronic permittivity was typically 5% off (HSE06's 2%), at worst 31% high or 66% low, and the top frequency 3%. Across 120 crystals, r²SCAN's static permittivity was typically 4% off below 20, and 21% above. Our DFT code gives the electrons' response and force constants. A repeat uses VASP. Our own scripts take slopes where runs give only forces or Berry phases, impose symmetry and sum rules, find the modes, and apply Gonze and Lee's formulas."}, "notes": ["Our DFT code calculated the response to a field and the vibrations at Γ by perturbation theory in HSE06+D3, for the relaxed crystal."], "structure": {"cell": {"a": 6.149}, "sites": [["Ba", "4a", 0, 0, 0], ["F", "8c", 0.25, 0.25, 0.25]], "relaxed_in": "HSE06+D3", "starting_structure": "a measured one from the Crystallography Open Database"}, "values": {"electronic_permittivity": 2.22, "static_permittivity": 7.7, "refractive_index": 1.491, "birefringence": 0, "lowest_optical_vibration_at_Γ_in_cm⁻¹": 186, "highest_vibration_at_Γ_without_the_longitudinal_shift_in_cm⁻¹": 248, "highest_vibration_at_Γ_with_the_longitudinal_shift_in_cm⁻¹": 347}, "notes_on_the_results": {"notes": ["Electronic permittivity ε∞, with the ions held: 2.22. Well below the gap and above the vibrations, the mean gives a refractive index of 1.491.", "Born charges in e, as means over directions: Ba +2.59, F −1.29.", "Static permittivity, with the ions free and the cell held: 7.71. The ions' part comes from the vibration at 186 cm⁻¹, whose kinetic energy is 78% F and 22% Ba.", "Optical vibrations at Γ, without the longitudinal shift, in cm⁻¹: 186* (×3), 248 (×3). Those marked * are infrared-active. The lowest one's kinetic energy is 78% F and 22% Ba, and the highest one's 100% F. With the field that a long polar wave brings, the highest frequency in any direction is 347 cm⁻¹, and that vibration's kinetic energy is 78% F and 22% Ba."]}, "run_times": {"this_calculation": ["Our DFT code, HSE06+D3 DFPT Γ-point phonons with their ground state (3 atoms, 6×6×6 k-mesh): 70 s on 16 vCPUs (Intel Xeon).", "Our DFT code, HSE06 single point (3 atoms, 4×4×4 k-mesh): 6 s on 16 vCPUs (Intel Xeon).", "Our DFT code, HSE06 DFPT permittivity and Born charges with their ground state (3 atoms, 4×4×4 k-mesh): 17 s on 16 vCPUs (Intel Xeon).", "Together these used 25 vCPU-minutes."]}}